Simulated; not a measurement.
{"formula": "Hf2N2S", "space_group": "Immm", "property": "band gap under pressure", "method": {"name": "r²SCAN, from cells of slightly less and more volume with the shape and atoms relaxed, at 0 K", "program": "dft", "known_error": "In our tests of r²SCAN on nine mostly stiff crystals without moments, the gap's dE/d ln V was on average 1.0 eV from the measured one and its dE/dP 7 meV per GPa, though a soft crystal's error per GPa can be many times that."}, "notes": ["The slopes leave out spin–orbit coupling, which can change them.", "The remaining notes are on the crystal's structure and ground state.", "A real form can lie above another if it is made at high pressure or temperature. DFT can also misrank two forms, as r²SCAN puts rutile above anatase, and hcp Co above bcc.", "The gap in r²SCAN is typically 20 to 30% too narrow, by our tests."], "caution": "Some of these results are doubtful; see the notes after them.", "values": {"gap_slope_with_pressure_meV_per_GPa": -1.3, "gap_slope_with_log_volume_eV": 0.18, "least_direct_gap_slope_with_log_volume_eV": 0.18, "hydrostatic_bulk_modulus_GPa": 141}, "structure": {"cell": {"a": 3.504, "b": 4.13, "c": 11.454}, "sites": [["Hf", "4i", 0, 0, 0.174], ["N", "4j", 0.5, 0, 0.2786], ["S", "2b", 0, 0.5, 0.5]], "relaxed_in": "r²SCAN", "starting_structure": "a calculated one from the Materials Project"}, "ground_state": {"method": "r²SCAN", "program": "dft", "energy_above_hull_meV_per_atom": 44, "band_gap_eV": 2.48, "band_gap_with_spin_orbit_eV": 2.48, "magnetic_order": "none"}, "notes_on_the_results": {"notes": ["With 2% less and more volume (steps of 0.02 in ln V), and the shape and atoms relaxed, the pressure changes by +2.94 and −2.70 GPa, which is a bulk modulus of 141 GPa. Each 1% of volume changes a by 0.28%, b by 0.25% and c by 0.47%.", "The r²SCAN gap changes by −5 meV when squeezed and by +2 meV when stretched, so dE/d ln V is 0.18 eV and dE/dP is −1.3 meV per GPa. The two sides differ, so that slope is rough.", "The gap stays direct, so the least direct gap has nearly the same slope.", "A slope of under 1 eV in the volume is within the method's error, so even its sign is unsure.", "The remaining notes are on the crystal's structure and ground state.", "The crystal lies 44 meV per atom above another structure of this formula, one built by analogy with a form of Zr₂N₂S, in space group P6_3/mmc."]}, "run_times": {"this_property": ["r²SCAN relaxation in a fixed cell, 6 runs (5 atoms, 480 k-points): from 9 s (1 step) to 29 s (4 steps) on 4 vCPUs (AMD EPYC), summing to 2.0 min.", "r²SCAN single point with band energies, 3 runs (5 atoms, 144 k-points, bands at 62 k-points): 10 to 11 s each on 4 vCPUs (AMD EPYC), summing to 31 s.", "Together these used 9.9 vCPU-minutes."]}}